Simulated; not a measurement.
{"series": "interstitial H beside site 227 in a stack of monoclinic HfO₂(001) on amorphous SiO₂, and in stacks of the same bonding, by the share of Zr among Hf and Zr", "what_changes": "the share of Zr among Hf and Zr", "about": "These values are gathered from the members' own records, and the series may have further members that aren't given here. A pair of members is compared in the methods that have both. The methods disagree on it if two put it in opposite orders, each by more than any stated margin, and it's otherwise too close to tell if one is within that margin. Signs are counted likewise. A percentage is null where the mean size is within the margin. Agreement between methods doesn't show that they're right.", "quantities": [{"quantity": "the formation energy of charge −1, in eV, with atoms exchanged with their elements and the Fermi level at the valence edge that each member names", "methods_and_checks": ["Plane-wave PAW DFT, with waves that fade out about a cutoff of 510 eV and end at 561, the one k-point (¼, ¼, ¼) and 0.01 eV of Gaussian smearing. The meta-GGA r²SCAN and the screened hybrid HSE06 each relaxed all the atoms, at a fixed lattice. Each cell is a periodic stack of 200 to 350 atoms or so, and a charge's images are corrected for in a model of layered dielectrics. Each charge has the lowest form that a search found near that site with the charge kept at the defect. Where a level lies outside the stack's gap, one of its charges is only metastable, and may lie several eV over a form that gives its carrier to the bands. A layer's band edges are calculated apart, in the same functional on a k-mesh, and lined up by the potential at its inner atoms. They are the bulk material's, and lack a thin layer's confinement, though a monolayer's are those of the lone sheet. A crystal's have r²SCAN's shift from spin–orbit coupling, which nothing else has, and a glass's lie in the tails of its bands. Against 10 measured levels of dangling bonds at Si and SiC under SiO₂, HSE06 was 0.58 eV off on average (28% of the gap). That failed our check, as it did no better between like cases than predicting no change. On Si its +1/0 levels were on average 0.31 eV too low (28%), and its 0/−1 levels 0.13 eV too high (12%). On SiC those of a C adatom over a second-layer C, which may not be the measured centre, were 2.01 eV too high (62%). Against 46 measured levels of main-group defects in bulk crystals, placed in the middle of such stacks' channels, HSE06 gave a value for 43, and was 0.13 eV off on average (7% of the gap). That missed our marks, but beat predicting no change between like cases. Against 24 measured levels of transition metals placed likewise, HSE06 was 0.18 eV off on average (13% of the gap). That passed our check. Against 9 measured levels in insulators, which are less surely assigned, HSE06 gave a value for 7, and was 0.54 eV off on average (8% of the insulator's calculated gap), mostly too low. That missed our marks, but beat predicting no change between like cases. Against 36 measured valence offsets at insulators, HSE06 was 0.73 eV off on average (36% of their size), mostly too low. That missed our marks, but beat predicting no change between like cases. HSE06's isotropic hyperfine couplings were a median of 22% from 9 measured ones. That missed our marks, but beat predicting no change between like cases."], "members": [{"member": "0%: interstitial H, 0.8 Å into the amorphous SiO₂ from interface 1, monoclinic HfO₂(001) under amorphous SiO₂ (started beside O227), from the valence edge of monoclinic HfO₂", "note": "In HSE06's charge 0 the H is no atom or hydride, but still a proton on an anion, and each electron beyond charge +1 lies on the stack's own atoms beside it.", "HSE06": 4.56, "HISS": 5.21, "r²SCAN": 3.74}, {"member": "100%: interstitial H, 1.6 Å into the amorphous SiO₂ from interface 1, monoclinic ZrO₂(001) under amorphous SiO₂ (started beside O227), from the valence edge of monoclinic ZrO₂", "note": "In HSE06 these atoms have left their sites in the clean stack, by up to 1.7 Å: in charge −1, Si166. The energies and levels of such a charge include that rearrangement. In charge −1 the atoms ended in different forms in HSE06 and r²SCAN, so part of their difference is one of structure. In HSE06's charge 0 the H is no atom or hydride, but still a proton on an anion, and each electron beyond charge +1 lies on the stack's own atoms beside it.", "HSE06": 4.57, "HISS": 5.3, "r²SCAN": 3.84}], "agreement": {"margin": 0.05, "all methods": {"on_each_member's_sign": {"agree": 2, "disagree": 0}, "on_each_pair's_order": {"agree": 0, "disagree": 0, "too_close_to_tell": 1}}, "HISS against HSE06": {"on_each_member's_sign": {"agree": 2, "disagree": 0}, "on_each_pair's_order": {"agree": 0, "disagree": 0, "too_close_to_tell": 1}, "mean_difference": 0.69, "mean_absolute_difference_as_percent_of_the_mean_size": 15.1, "mean_absolute_difference_in_changes_between_members_as_percent_of_their_mean_size": null}, "r²SCAN against HSE06": {"on_each_member's_sign": {"agree": 2, "disagree": 0}, "on_each_pair's_order": {"agree": 0, "disagree": 0, "too_close_to_tell": 1}, "mean_difference": -0.775, "mean_absolute_difference_as_percent_of_the_mean_size": 17.0, "mean_absolute_difference_in_changes_between_members_as_percent_of_their_mean_size": null}}}, {"quantity": "the formation energy of charge +1, in eV, with atoms exchanged with their elements and the Fermi level at the valence edge that each member names", "methods_and_checks": ["Plane-wave PAW DFT, with waves that fade out about a cutoff of 510 eV and end at 561, the one k-point (¼, ¼, ¼) and 0.01 eV of Gaussian smearing. The meta-GGA r²SCAN and the screened hybrid HSE06 each relaxed all the atoms, at a fixed lattice. Each cell is a periodic stack of 200 to 350 atoms or so, and a charge's images are corrected for in a model of layered dielectrics. Each charge has the lowest form that a search found near that site with the charge kept at the defect. Where a level lies outside the stack's gap, one of its charges is only metastable, and may lie several eV over a form that gives its carrier to the bands. A layer's band edges are calculated apart, in the same functional on a k-mesh, and lined up by the potential at its inner atoms. They are the bulk material's, and lack a thin layer's confinement, though a monolayer's are those of the lone sheet. A crystal's have r²SCAN's shift from spin–orbit coupling, which nothing else has, and a glass's lie in the tails of its bands. Against 10 measured levels of dangling bonds at Si and SiC under SiO₂, HSE06 was 0.58 eV off on average (28% of the gap). That failed our check, as it did no better between like cases than predicting no change. On Si its +1/0 levels were on average 0.31 eV too low (28%), and its 0/−1 levels 0.13 eV too high (12%). On SiC those of a C adatom over a second-layer C, which may not be the measured centre, were 2.01 eV too high (62%). Against 46 measured levels of main-group defects in bulk crystals, placed in the middle of such stacks' channels, HSE06 gave a value for 43, and was 0.13 eV off on average (7% of the gap). That missed our marks, but beat predicting no change between like cases. Against 24 measured levels of transition metals placed likewise, HSE06 was 0.18 eV off on average (13% of the gap). That passed our check. Against 9 measured levels in insulators, which are less surely assigned, HSE06 gave a value for 7, and was 0.54 eV off on average (8% of the insulator's calculated gap), mostly too low. That missed our marks, but beat predicting no change between like cases. Against 36 measured valence offsets at insulators, HSE06 was 0.73 eV off on average (36% of their size), mostly too low. That missed our marks, but beat predicting no change between like cases. HSE06's isotropic hyperfine couplings were a median of 22% from 9 measured ones. That missed our marks, but beat predicting no change between like cases."], "members": [{"member": "0%: interstitial H, 1.5 Å into the amorphous SiO₂ from interface 1, monoclinic HfO₂(001) under amorphous SiO₂ (started beside O227), from the valence edge of monoclinic HfO₂", "note": "In HSE06's charge 0 the H is no atom or hydride, but still a proton on an anion, and each electron beyond charge +1 lies on the stack's own atoms beside it.", "HSE06": -3.53, "HISS": -4.11, "r²SCAN": -2.65}, {"member": "100%: interstitial H, 2.2 Å into the amorphous SiO₂ from interface 1, monoclinic ZrO₂(001) under amorphous SiO₂ (started beside O227), from the valence edge of monoclinic ZrO₂", "note": "In HSE06 these atoms have left their sites in the clean stack, by up to 1.7 Å: in charge −1, Si166. The energies and levels of such a charge include that rearrangement. In charge −1 the atoms ended in different forms in HSE06 and r²SCAN, so part of their difference is one of structure. In HSE06's charge 0 the H is no atom or hydride, but still a proton on an anion, and each electron beyond charge +1 lies on the stack's own atoms beside it.", "HSE06": -3.98, "HISS": -4.73, "r²SCAN": -3.14}], "agreement": {"margin": 0.05, "all methods": {"on_each_member's_sign": {"agree": 2, "disagree": 0}, "on_each_pair's_order": {"agree": 1, "disagree": 0}}, "HISS against HSE06": {"on_each_member's_sign": {"agree": 2, "disagree": 0}, "on_each_pair's_order": {"agree": 1, "disagree": 0}, "mean_difference": -0.665, "mean_absolute_difference_as_percent_of_the_mean_size": 17.7, "mean_absolute_difference_in_changes_between_members_as_percent_of_their_mean_size": 37.8}, "r²SCAN against HSE06": {"on_each_member's_sign": {"agree": 2, "disagree": 0}, "on_each_pair's_order": {"agree": 1, "disagree": 0}, "mean_difference": 0.86, "mean_absolute_difference_as_percent_of_the_mean_size": 22.9, "mean_absolute_difference_in_changes_between_members_as_percent_of_their_mean_size": 8.9}}}, {"quantity": "the formation energy of charge 0, in eV, with atoms exchanged with their elements", "methods_and_checks": ["Plane-wave PAW DFT, with waves that fade out about a cutoff of 510 eV and end at 561, the one k-point (¼, ¼, ¼) and 0.01 eV of Gaussian smearing. The meta-GGA r²SCAN and the screened hybrid HSE06 each relaxed all the atoms, at a fixed lattice. Each cell is a periodic stack of 200 to 350 atoms or so, and a charge's images are corrected for in a model of layered dielectrics. Each charge has the lowest form that a search found near that site with the charge kept at the defect. Where a level lies outside the stack's gap, one of its charges is only metastable, and may lie several eV over a form that gives its carrier to the bands. A layer's band edges are calculated apart, in the same functional on a k-mesh, and lined up by the potential at its inner atoms. They are the bulk material's, and lack a thin layer's confinement, though a monolayer's are those of the lone sheet. A crystal's have r²SCAN's shift from spin–orbit coupling, which nothing else has, and a glass's lie in the tails of its bands. Against 10 measured levels of dangling bonds at Si and SiC under SiO₂, HSE06 was 0.58 eV off on average (28% of the gap). That failed our check, as it did no better between like cases than predicting no change. On Si its +1/0 levels were on average 0.31 eV too low (28%), and its 0/−1 levels 0.13 eV too high (12%). On SiC those of a C adatom over a second-layer C, which may not be the measured centre, were 2.01 eV too high (62%). Against 46 measured levels of main-group defects in bulk crystals, placed in the middle of such stacks' channels, HSE06 gave a value for 43, and was 0.13 eV off on average (7% of the gap). That missed our marks, but beat predicting no change between like cases. Against 24 measured levels of transition metals placed likewise, HSE06 was 0.18 eV off on average (13% of the gap). That passed our check. Against 9 measured levels in insulators, which are less surely assigned, HSE06 gave a value for 7, and was 0.54 eV off on average (8% of the insulator's calculated gap), mostly too low. That missed our marks, but beat predicting no change between like cases. Against 36 measured valence offsets at insulators, HSE06 was 0.73 eV off on average (36% of their size), mostly too low. That missed our marks, but beat predicting no change between like cases. HSE06's isotropic hyperfine couplings were a median of 22% from 9 measured ones. That missed our marks, but beat predicting no change between like cases."], "members": [{"member": "0%: interstitial H, 1.5 Å into the amorphous SiO₂ from interface 1, monoclinic HfO₂(001) under amorphous SiO₂ (started beside O227), from the valence edge of monoclinic HfO₂", "note": "In HSE06's charge 0 the H is no atom or hydride, but still a proton on an anion, and each electron beyond charge +1 lies on the stack's own atoms beside it.", "HSE06": 1.73, "HISS": 1.83, "r²SCAN": 1.75}, {"member": "100%: interstitial H, 0.9 Å into the amorphous SiO₂ from interface 1, monoclinic ZrO₂(001) under amorphous SiO₂ (started beside O227), from the valence edge of monoclinic ZrO₂", "note": "In HSE06 these atoms have left their sites in the clean stack, by up to 1.7 Å: in charge −1, Si166. The energies and levels of such a charge include that rearrangement. In charge −1 the atoms ended in different forms in HSE06 and r²SCAN, so part of their difference is one of structure. In HSE06's charge 0 the H is no atom or hydride, but still a proton on an anion, and each electron beyond charge +1 lies on the stack's own atoms beside it.", "HSE06": 1.46, "HISS": 1.52, "r²SCAN": 1.47}], "agreement": {"margin": 0.05, "all methods": {"on_each_member's_sign": {"agree": 2, "disagree": 0}, "on_each_pair's_order": {"agree": 1, "disagree": 0}}, "HISS against HSE06": {"on_each_member's_sign": {"agree": 2, "disagree": 0}, "on_each_pair's_order": {"agree": 1, "disagree": 0}, "mean_difference": 0.08, "mean_absolute_difference_as_percent_of_the_mean_size": 5.0, "mean_absolute_difference_in_changes_between_members_as_percent_of_their_mean_size": 14.8}, "r²SCAN against HSE06": {"on_each_member's_sign": {"agree": 2, "disagree": 0}, "on_each_pair's_order": {"agree": 1, "disagree": 0}, "mean_difference": 0.015, "mean_absolute_difference_as_percent_of_the_mean_size": 0.9, "mean_absolute_difference_in_changes_between_members_as_percent_of_their_mean_size": 3.7}}}, {"quantity": "the level +1/0, in eV over the valence edge that each member names", "methods_and_checks": ["Plane-wave PAW DFT, with waves that fade out about a cutoff of 510 eV and end at 561, the one k-point (¼, ¼, ¼) and 0.01 eV of Gaussian smearing. The meta-GGA r²SCAN and the screened hybrid HSE06 each relaxed all the atoms, at a fixed lattice. Each cell is a periodic stack of 200 to 350 atoms or so, and a charge's images are corrected for in a model of layered dielectrics. Each charge has the lowest form that a search found near that site with the charge kept at the defect. Where a level lies outside the stack's gap, one of its charges is only metastable, and may lie several eV over a form that gives its carrier to the bands. A layer's band edges are calculated apart, in the same functional on a k-mesh, and lined up by the potential at its inner atoms. They are the bulk material's, and lack a thin layer's confinement, though a monolayer's are those of the lone sheet. A crystal's have r²SCAN's shift from spin–orbit coupling, which nothing else has, and a glass's lie in the tails of its bands. Against 10 measured levels of dangling bonds at Si and SiC under SiO₂, HSE06 was 0.58 eV off on average (28% of the gap). That failed our check, as it did no better between like cases than predicting no change. On Si its +1/0 levels were on average 0.31 eV too low (28%), and its 0/−1 levels 0.13 eV too high (12%). On SiC those of a C adatom over a second-layer C, which may not be the measured centre, were 2.01 eV too high (62%). Against 46 measured levels of main-group defects in bulk crystals, placed in the middle of such stacks' channels, HSE06 gave a value for 43, and was 0.13 eV off on average (7% of the gap). That missed our marks, but beat predicting no change between like cases. Against 24 measured levels of transition metals placed likewise, HSE06 was 0.18 eV off on average (13% of the gap). That passed our check. Against 9 measured levels in insulators, which are less surely assigned, HSE06 gave a value for 7, and was 0.54 eV off on average (8% of the insulator's calculated gap), mostly too low. That missed our marks, but beat predicting no change between like cases. Against 36 measured valence offsets at insulators, HSE06 was 0.73 eV off on average (36% of their size), mostly too low. That missed our marks, but beat predicting no change between like cases. HSE06's isotropic hyperfine couplings were a median of 22% from 9 measured ones. That missed our marks, but beat predicting no change between like cases."], "members": [{"member": "0%: interstitial H, in charge +1, 1.5 Å into the amorphous SiO₂ from interface 1, monoclinic HfO₂(001) under amorphous SiO₂; in charge 0, 1.5 Å into the amorphous SiO₂ from interface 1, monoclinic HfO₂(001) under amorphous SiO₂ (started beside O227), from the valence edge of monoclinic HfO₂", "note": "In HSE06 these two charges are never the lowest together. In HSE06's charge 0 the H is no atom or hydride, but still a proton on an anion, and each electron beyond charge +1 lies on the stack's own atoms beside it.", "HSE06": 5.27, "HISS": 5.94, "TASK": 4.93, "r²SCAN": 4.4}, {"member": "100%: interstitial H, in charge +1, 2.2 Å into the amorphous SiO₂ from interface 1, monoclinic ZrO₂(001) under amorphous SiO₂; in charge 0, 0.9 Å into the amorphous SiO₂ from interface 1, monoclinic ZrO₂(001) under amorphous SiO₂ (started beside O227), from the valence edge of monoclinic ZrO₂", "note": "In HSE06 these two charges are never the lowest together. In HSE06 these atoms have left their sites in the clean stack, by up to 1.7 Å: in charge −1, Si166. The energies and levels of such a charge include that rearrangement. In charge −1 the atoms ended in different forms in HSE06 and r²SCAN, so part of their difference is one of structure. In HSE06's charge 0 the H is no atom or hydride, but still a proton on an anion, and each electron beyond charge +1 lies on the stack's own atoms beside it.", "HSE06": 5.45, "HISS": 6.25, "TASK": 4.77, "r²SCAN": 4.61}], "agreement": {"margin": 0.05, "HISS against HSE06": {"on_each_member's_sign": {"agree": 2, "disagree": 0}, "on_each_pair's_order": {"agree": 1, "disagree": 0}, "mean_difference": 0.735, "mean_absolute_difference_as_percent_of_the_mean_size": 13.7, "mean_absolute_difference_in_changes_between_members_as_percent_of_their_mean_size": 72.2}, "TASK against HSE06": {"on_each_member's_sign": {"agree": 2, "disagree": 0}, "on_each_pair's_order": {"agree": 0, "disagree": 1}, "mean_difference": -0.51, "mean_absolute_difference_as_percent_of_the_mean_size": 9.5, "mean_absolute_difference_in_changes_between_members_as_percent_of_their_mean_size": 188.9}, "r²SCAN against HSE06": {"on_each_member's_sign": {"agree": 2, "disagree": 0}, "on_each_pair's_order": {"agree": 1, "disagree": 0}, "mean_difference": -0.855, "mean_absolute_difference_as_percent_of_the_mean_size": 16.0, "mean_absolute_difference_in_changes_between_members_as_percent_of_their_mean_size": 16.7}}}, {"quantity": "the level +1/−1, in eV over the valence edge that each member names", "methods_and_checks": ["Plane-wave PAW DFT, with waves that fade out about a cutoff of 510 eV and end at 561, the one k-point (¼, ¼, ¼) and 0.01 eV of Gaussian smearing. The meta-GGA r²SCAN and the screened hybrid HSE06 each relaxed all the atoms, at a fixed lattice. Each cell is a periodic stack of 200 to 350 atoms or so, and a charge's images are corrected for in a model of layered dielectrics. Each charge has the lowest form that a search found near that site with the charge kept at the defect. Where a level lies outside the stack's gap, one of its charges is only metastable, and may lie several eV over a form that gives its carrier to the bands. A layer's band edges are calculated apart, in the same functional on a k-mesh, and lined up by the potential at its inner atoms. They are the bulk material's, and lack a thin layer's confinement, though a monolayer's are those of the lone sheet. A crystal's have r²SCAN's shift from spin–orbit coupling, which nothing else has, and a glass's lie in the tails of its bands. Against 10 measured levels of dangling bonds at Si and SiC under SiO₂, HSE06 was 0.58 eV off on average (28% of the gap). That failed our check, as it did no better between like cases than predicting no change. On Si its +1/0 levels were on average 0.31 eV too low (28%), and its 0/−1 levels 0.13 eV too high (12%). On SiC those of a C adatom over a second-layer C, which may not be the measured centre, were 2.01 eV too high (62%). Against 46 measured levels of main-group defects in bulk crystals, placed in the middle of such stacks' channels, HSE06 gave a value for 43, and was 0.13 eV off on average (7% of the gap). That missed our marks, but beat predicting no change between like cases. Against 24 measured levels of transition metals placed likewise, HSE06 was 0.18 eV off on average (13% of the gap). That passed our check. Against 9 measured levels in insulators, which are less surely assigned, HSE06 gave a value for 7, and was 0.54 eV off on average (8% of the insulator's calculated gap), mostly too low. That missed our marks, but beat predicting no change between like cases. Against 36 measured valence offsets at insulators, HSE06 was 0.73 eV off on average (36% of their size), mostly too low. That missed our marks, but beat predicting no change between like cases. HSE06's isotropic hyperfine couplings were a median of 22% from 9 measured ones. That missed our marks, but beat predicting no change between like cases."], "members": [{"member": "0%: interstitial H, in charge +1, 1.5 Å into the amorphous SiO₂ from interface 1, monoclinic HfO₂(001) under amorphous SiO₂; in charge −1, 0.8 Å into the amorphous SiO₂ from interface 1, monoclinic HfO₂(001) under amorphous SiO₂ (started beside O227), from the valence edge of monoclinic HfO₂", "note": "In HSE06's charge 0 the H is no atom or hydride, but still a proton on an anion, and each electron beyond charge +1 lies on the stack's own atoms beside it.", "HSE06": 4.05, "HISS": 4.66, "TASK": 3.58, "r²SCAN": 3.19}, {"member": "100%: interstitial H, in charge +1, 2.2 Å into the amorphous SiO₂ from interface 1, monoclinic ZrO₂(001) under amorphous SiO₂; in charge −1, 1.6 Å into the amorphous SiO₂ from interface 1, monoclinic ZrO₂(001) under amorphous SiO₂ (started beside O227), from the valence edge of monoclinic ZrO₂", "note": "In HSE06 these atoms have left their sites in the clean stack, by up to 1.7 Å: in charge −1, Si166. The energies and levels of such a charge include that rearrangement. In charge −1 the atoms ended in different forms in HSE06 and r²SCAN, so part of their difference is one of structure. In HSE06's charge 0 the H is no atom or hydride, but still a proton on an anion, and each electron beyond charge +1 lies on the stack's own atoms beside it.", "HSE06": 4.28, "HISS": 5.01, "TASK": 3.35, "r²SCAN": 3.49}], "agreement": {"margin": 0.05, "HISS against HSE06": {"on_each_member's_sign": {"agree": 2, "disagree": 0}, "on_each_pair's_order": {"agree": 1, "disagree": 0}, "mean_difference": 0.67, "mean_absolute_difference_as_percent_of_the_mean_size": 16.1, "mean_absolute_difference_in_changes_between_members_as_percent_of_their_mean_size": 52.2}, "TASK against HSE06": {"on_each_member's_sign": {"agree": 2, "disagree": 0}, "on_each_pair's_order": {"agree": 0, "disagree": 1}, "mean_difference": -0.7, "mean_absolute_difference_as_percent_of_the_mean_size": 16.8, "mean_absolute_difference_in_changes_between_members_as_percent_of_their_mean_size": 200.0}, "r²SCAN against HSE06": {"on_each_member's_sign": {"agree": 2, "disagree": 0}, "on_each_pair's_order": {"agree": 1, "disagree": 0}, "mean_difference": -0.825, "mean_absolute_difference_as_percent_of_the_mean_size": 19.8, "mean_absolute_difference_in_changes_between_members_as_percent_of_their_mean_size": 30.4}}}, {"quantity": "the level 0/−1, in eV over the valence edge that each member names", "methods_and_checks": ["Plane-wave PAW DFT, with waves that fade out about a cutoff of 510 eV and end at 561, the one k-point (¼, ¼, ¼) and 0.01 eV of Gaussian smearing. The meta-GGA r²SCAN and the screened hybrid HSE06 each relaxed all the atoms, at a fixed lattice. Each cell is a periodic stack of 200 to 350 atoms or so, and a charge's images are corrected for in a model of layered dielectrics. Each charge has the lowest form that a search found near that site with the charge kept at the defect. Where a level lies outside the stack's gap, one of its charges is only metastable, and may lie several eV over a form that gives its carrier to the bands. A layer's band edges are calculated apart, in the same functional on a k-mesh, and lined up by the potential at its inner atoms. They are the bulk material's, and lack a thin layer's confinement, though a monolayer's are those of the lone sheet. A crystal's have r²SCAN's shift from spin–orbit coupling, which nothing else has, and a glass's lie in the tails of its bands. Against 10 measured levels of dangling bonds at Si and SiC under SiO₂, HSE06 was 0.58 eV off on average (28% of the gap). That failed our check, as it did no better between like cases than predicting no change. On Si its +1/0 levels were on average 0.31 eV too low (28%), and its 0/−1 levels 0.13 eV too high (12%). On SiC those of a C adatom over a second-layer C, which may not be the measured centre, were 2.01 eV too high (62%). Against 46 measured levels of main-group defects in bulk crystals, placed in the middle of such stacks' channels, HSE06 gave a value for 43, and was 0.13 eV off on average (7% of the gap). That missed our marks, but beat predicting no change between like cases. Against 24 measured levels of transition metals placed likewise, HSE06 was 0.18 eV off on average (13% of the gap). That passed our check. Against 9 measured levels in insulators, which are less surely assigned, HSE06 gave a value for 7, and was 0.54 eV off on average (8% of the insulator's calculated gap), mostly too low. That missed our marks, but beat predicting no change between like cases. Against 36 measured valence offsets at insulators, HSE06 was 0.73 eV off on average (36% of their size), mostly too low. That missed our marks, but beat predicting no change between like cases. HSE06's isotropic hyperfine couplings were a median of 22% from 9 measured ones. That missed our marks, but beat predicting no change between like cases."], "members": [{"member": "0%: interstitial H, in charge 0, 1.5 Å into the amorphous SiO₂ from interface 1, monoclinic HfO₂(001) under amorphous SiO₂; in charge −1, 0.8 Å into the amorphous SiO₂ from interface 1, monoclinic HfO₂(001) under amorphous SiO₂ (started beside O227), from the valence edge of monoclinic HfO₂", "note": "In HSE06 these two charges are never the lowest together. In HSE06's charge 0 the H is no atom or hydride, but still a proton on an anion, and each electron beyond charge +1 lies on the stack's own atoms beside it.", "HSE06": 2.83, "HISS": 3.38, "TASK": 2.23, "r²SCAN": 1.99}, {"member": "100%: interstitial H, in charge 0, 0.9 Å into the amorphous SiO₂ from interface 1, monoclinic ZrO₂(001) under amorphous SiO₂; in charge −1, 1.6 Å into the amorphous SiO₂ from interface 1, monoclinic ZrO₂(001) under amorphous SiO₂ (started beside O227), from the valence edge of monoclinic ZrO₂", "note": "In HSE06 these two charges are never the lowest together. In HSE06 these atoms have left their sites in the clean stack, by up to 1.7 Å: in charge −1, Si166. The energies and levels of such a charge include that rearrangement. In charge −1 the atoms ended in different forms in HSE06 and r²SCAN, so part of their difference is one of structure. In HSE06's charge 0 the H is no atom or hydride, but still a proton on an anion, and each electron beyond charge +1 lies on the stack's own atoms beside it.", "HSE06": 3.1, "HISS": 3.77, "TASK": 1.93, "r²SCAN": 2.37}], "agreement": {"margin": 0.05, "HISS against HSE06": {"on_each_member's_sign": {"agree": 2, "disagree": 0}, "on_each_pair's_order": {"agree": 1, "disagree": 0}, "mean_difference": 0.61, "mean_absolute_difference_as_percent_of_the_mean_size": 20.6, "mean_absolute_difference_in_changes_between_members_as_percent_of_their_mean_size": 44.4}, "TASK against HSE06": {"on_each_member's_sign": {"agree": 2, "disagree": 0}, "on_each_pair's_order": {"agree": 0, "disagree": 1}, "mean_difference": -0.885, "mean_absolute_difference_as_percent_of_the_mean_size": 29.8, "mean_absolute_difference_in_changes_between_members_as_percent_of_their_mean_size": 211.1}, "r²SCAN against HSE06": {"on_each_member's_sign": {"agree": 2, "disagree": 0}, "on_each_pair's_order": {"agree": 1, "disagree": 0}, "mean_difference": -0.785, "mean_absolute_difference_as_percent_of_the_mean_size": 26.5, "mean_absolute_difference_in_changes_between_members_as_percent_of_their_mean_size": 40.7}}}]}